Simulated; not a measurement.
{"formula": "Li4PmHo3Se8", "space_group": "R-3m", "property": "band gap", "method": {"name": "HSE06, without phonons or spin–orbit coupling", "program": "our DFT code", "known_error": "In our tests on six semiconductors with 4f electrons in the core, HSE06's gap was narrower than the measured one, mostly an edge of absorption, by 0.35 eV on average and by up to 0.6."}, "notes": ["Whether the gap is direct is left open, since the calculated cell is nearly 4 copies of a smaller one, whose bands it folds together.", "Real 4f levels can lie within the gap, and absorb light below it.", "The remaining notes are on the crystal's structure and ground state.", "Pm and Ho are calculated as trivalent, with their 4f electrons held in the core, so those moments and levels are left out. Their PAW files are pslibrary's, regenerated with an added f projector that was set by agreement with VASP."], "structure": {"cell": {"a": 8.14, "c": 19.479}, "sites": [["Li", "3a", 0, 0, 0], ["Li", "9e", 0.5, 0, 0], ["Pm", "3b", 0, 0, 0.5], ["Ho", "9d", 0.5, 0, 0.5], ["Se", "6c", 0, 0, 0.2497], ["Se", "18h", 0.1631, 0.8369, 0.0824]], "relaxed_in": "r²SCAN", "starting_structure": "a calculated one from the Alexandria database"}, "values": {"band_gap_eV": 2.31, "gap_type": null, "least_direct_gap_eV": null}, "ground_state": {"method": "r²SCAN", "program": "our DFT code", "energy_above_hull_meV_per_atom": 3, "band_gap_eV": 1.92, "magnetic_order_without_4f_moments": "none"}, "run_times": {"this_property": ["Our DFT code, HSE06 single point with band energies (16 atoms, 3×3×3 k-mesh, bands at 2 k-points): 83 s on 16 vCPUs (Intel Xeon)."]}}